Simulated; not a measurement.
{"formula": "SbAsO3", "space_group": "P2_1/c", "property": "point defect", "of": {"defect": "Sb vacancy"}, "method": {"name": "HSE06 supercell at one k-point, with the atoms held where r²SCAN+rVV10 left them after a search in PBEsol, and corrected for its size", "program": "VASP 6.6.1, with our DFT code for the band gap and the permittivities, and pydefect 0.10.1 for the correction", "known_error": "This sort of defect wasn't checked systematically, but donors' levels deeper than 0.1 eV were 0.3 eV from measured ones on average, and anion vacancies' 0.5 eV."}, "notes": ["Charges from +1 to −3 were calculated, in a supercell of 80 atoms whose images lie 10.2 Å apart. There, at one mean-value k-point, away from Γ, VASP relaxed 35 defect structures with PBEsol, and then, with r²SCAN+rVV10, the best at each charge that the defect held. A relaxation stops, often at its first step in the second functional, once it is predicted to gain under 4 meV more in the first or 8 meV in the second, and that gain is counted. One that runs out of steps may have up to 50 meV left. The size correction (after Kumagai and Oba) uses a static permittivity of 7.3 to 11.3 by axis.", "At a charge of −1 or above, the vacancy's holes can bond the anions around it in many ways. So further starting structures brought those anions together, or moved one towards the empty site. The most promising new structures, if any, were also relaxed in r²SCAN+rVV10, and count where it finds them clearly lower. A still lower one isn't ruled out.", "Only the nearest neighbours are listed, so longer bonds may be left out.", "The remaining notes are on the crystal's structure and ground state.", "The gap in r²SCAN+rVV10 is typically 20 to 30% too narrow, by our tests."], "caution": "Some of these results are doubtful; see the notes after them.", "values": {"host_band_gap_eV": 4.5, "stable_charges": [1, -1, -3], "transition_levels": [{"charges": "+1/-1", "above_valence_band_eV": 2.01, "below_conduction_band_eV": 2.48}, {"charges": "-1/-3", "above_valence_band_eV": 2.37, "below_conduction_band_eV": 2.13}]}, "structure": {"cell": {"a": 4.553, "b": 13, "c": 6.735, "beta": 127.26}, "sites": [["Sb", "4e", 0.1846, 0.1444, 0.1772], ["As", "4e", 0.2801, 0.094, 0.7442], ["O", "4e", 0.0162, 0.5935, 0.6658], ["O", "4e", 0.1369, 0.2102, 0.5687], ["O", "4e", 0.3452, 0.6396, 0.4526]], "relaxed_in": "r²SCAN+rVV10", "starting_structure": "a measured one from the Crystallography Open Database"}, "ground_state": {"method": "r²SCAN+rVV10", "program": "our DFT code", "energy_above_hull_meV_per_atom": 0, "magnetic_order": "none"}, "notes_on_the_results": {"notes": ["VASP then ran HSE06 on six of the defect's structures and on the perfect cell, with the atoms held. Those are the states that were stable in r²SCAN or might become so, and the hybrid hasn't tested any other charge. The valence-band top is the perfect cell's highest level, moved by r²SCAN's step from its k-point to the true top, and the gap of 4.5 eV is HSE06's by our DFT code. These values leave out spin–orbit coupling, which narrows the ground state's gap by 0.03 eV.", "As the Fermi level rises through the gap, the defect's charge goes from +1 to −1, then −3. (+1/−1) lies 2.01 eV above the valence-band top and 2.48 eV below the conduction-band bottom. It takes more than one electron at once (negative U), and there the charge 0 lies 0.87 eV higher. (−1/−3) lies 2.37 eV above the valence-band top and 2.13 eV below the conduction-band bottom. It takes more than one electron at once (negative U), and there the charge −2 lies 0.53 eV higher.", "Counting from the valence-band top, the study from r²SCAN+rVV10's energies, in the same gap, has (+1/−1) at 1.85 eV; (−1/−3) at 2.22 eV.", "At a charge of −3, its 3 nearest O (at first 2.00 Å away) move about 0.4 Å outwards. At a charge of −1, one As atom nearby moves 2.6 Å towards the site, and then has 4 O at 1.70 to 1.77 Å. At a charge of +1, one As atom nearby moves 2.1 Å towards the site, and then has 5 O at 1.68 to 1.93 Å, while one other As atom moves 1.5 Å towards the site.", "HSE06 often makes so wide a gap too narrow, by a few tenths of an eV or, in the widest, by over 2 eV, so levels may lie further from one edge or both than is given, and one just inside the true gap may be missed."]}, "run_times": {"this_property": ["Our DFT code, r²SCAN single point (20 atoms, 30 k-points): 13 s on 4 vCPUs (AMD EPYC).", "Our DFT code, r²SCAN single point (20 atoms, 112 k-points): 9 s on 16 vCPUs (AMD EPYC).", "Our DFT code, r²SCAN single point with band energies, 2 runs (20 atoms, 30 k-points): 9 s (bands at 48 k-points) and 10 s (bands at 83 k-points) on 16 vCPUs (AMD EPYC).", "Our DFT code, r²SCAN single point with band energies, 2 runs (20 atoms): 17 s (30 k-points, bands at 20 k-points) and 18 s (72 k-points, bands at 4 k-points) on 4 vCPUs (AMD EPYC).", "Our DFT code, HSE06 single point with band energies (20 atoms, 16 k-points, bands at 3 k-points): 73 s on 16 vCPUs (AMD EPYC).", "Our DFT code, r²SCAN DFPT Γ-point phonons, permittivity and Born charges with their ground state (20 atoms, 30 k-points, further k-points of its own for the field's response): 62 s on 16 vCPUs (AMD EPYC).", "pydefect, finite-size charge corrections, 48 runs: 2 to 6 s each on 4 vCPUs (AMD EPYC), summing to 2.0 min.", "Its runs, timed or not, include those on the perfect crystal, and the semilocal search for the defect's structures."]}}